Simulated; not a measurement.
{"formula": "Bi3TaO7", "space_group": "P-1", "property": "point defect", "of": {"defect": "F on O's site", "site": ["O", "2i", 0.4743, 0.3807, 0.689]}, "method": {"name": "HSE06 supercell at one k-point, with the atoms held where r²SCAN left them after a search in PBEsol, and corrected for its size", "program": "VASP 6.6.1, with our DFT code for the band gap and the permittivities, and pydefect 0.10.1 for the correction"}, "notes": ["Only the nearest neighbours are listed, so longer bonds may be left out.", "In such a compound of Bi and Ta, HSE06's gap may be too wide as well as too narrow, and the levels' depths err with it.", "The remaining notes are on the crystal's structure and ground state.", "With spin–orbit coupling a gap in r²SCAN is usually too narrow, so it needn't be nearer the real one than the gap without."], "caution": "Some of these results are doubtful; see the notes after them.", "values": {"host_band_gap_eV": 3.73, "stable_charges": null, "transition_levels": [{"charges": "+1/-1", "above_valence_band_eV": null, "below_conduction_band_eV": null}]}, "structure": {"cell": {"a": 6.668, "b": 6.979, "c": 7.626, "alpha": 73.2, "beta": 88.99, "gamma": 75.71}, "sites": [["Bi", "2i", 0.2596, 0.4903, 0.3798], ["Bi", "2i", 0.267, 0.5361, 0.8718], ["Bi", "2i", 0.4866, 0.0135, 0.7562], ["Ta", "1a", 0, 0, 0], ["Ta", "1b", 0, 0, 0.5], ["O", "2i", 0.0894, 0.9333, 0.7672], ["O", "2i", 0.1055, 0.6987, 0.1249], ["O", "2i", 0.1008, 0.6979, 0.5294], ["O", "2i", 0.2748, 0.0418, 0.4347], ["O", "2i", 0.2743, 0.0522, 0.0319], ["O", "2i", 0.4734, 0.3346, 0.1298], ["O", "2i", 0.4743, 0.3807, 0.689]], "relaxed_in": "r²SCAN", "starting_structure": "a guess, made by putting other elements into another crystal's structure, and relaxing or resizing it with learned potentials"}, "ground_state": {"method": "r²SCAN", "program": "our DFT code", "energy_above_hull_meV_per_atom": 0, "magnetic_order": "none"}, "notes_on_the_results": {"notes": ["Charges from +1 to −1 were calculated, in a supercell of 66 atoms whose images lie 10.0 Å apart. There, at one mean-value k-point, away from Γ, VASP relaxed 14 defect structures with PBEsol, and then, with r²SCAN, the best at each charge that the defect held. A relaxation stops, often at its first step in the second functional, once it is predicted to gain under 4 meV more in the first or 8 meV in the second, and that gain is counted. One that runs out of steps may have up to 50 meV left. The size correction (after Kumagai and Oba) uses a static permittivity of 40 to 120 by axis. Of three sites it is on the one that is lowest at a charge of +1, by 0.17 and 0.44 eV in PBEsol. Its other charges were started only there, and on another site its levels may differ. Of the seven sites that O has, only three were calculated.", "VASP then ran HSE06 on four of the defect's structures and on the perfect cell, with the atoms held. Those are the states that were stable in r²SCAN or might become so, and the hybrid hasn't tested any other charge. The valence-band top is the perfect cell's highest level, moved by r²SCAN's step from its k-point to the true top, and the gap of 3.7 eV is HSE06's by our DFT code. These values leave out spin–orbit coupling, which narrows the ground state's gap by 0.37 eV.", "The study in r²SCAN has these doubts. At a charge of −1, but for the move of the conduction-band bottom to HSE06's, electrons are bound hardly more deeply than in the perfect crystal, if at all, and may lie on the host. So that charge isn't counted. Whether a charge more negative than +1 is stable isn't known, since that turns on an energy that this method can't give. The hybrid ran only on its structures, so a level beside a charge of −1 isn't settled here either.", "As the Fermi level rises through the gap, the defect's charge seems to go from +1 to −1. (+1/−1) isn't settled, and came out 2.98 eV above the valence-band top and 0.75 eV below the conduction-band bottom. It takes more than one electron at once (negative U), and there the charge 0 lies 0.45 eV higher.", "Counting from the valence-band top, the study from r²SCAN's energies, in the same gap, has (+1/−1) at 2.99 eV. Not all of that study's levels are settled.", "At a charge of +1, it has 4 Bi at 2.40 to 2.64 Å and 3 O at 2.82 to 2.93 Å, where O had 4 Bi at 2.17 to 2.59 Å and 3 O at 2.82 to 2.94 Å. At a charge of −1, it has 3 Bi at 2.20 to 2.59 Å, where O had 4 Bi at 2.17 to 2.59 Å (of which 1 Bi is now 3.14 Å away), and lies 0.6 Å off the site, and one Bi atom has moved 1.0 Å off its site.", "The remaining notes are on the crystal's structure and ground state.", "Learned potentials relaxed some other structures of this formula and put them higher, and DFT didn't calculate them, so one may still be lower.", "Without spin–orbit coupling, a wide gap in r²SCAN of an oxide of Bi is typically within about 10% of the measured edge of absorption."], "on_the_method": {"known_error": "Twenty donors' levels were 0.13 eV from measured ones on average, but the eight deeper than 0.1 eV were 0.3 off and the worst 1.2."}}, "run_times": {"this_property": ["Our DFT code, r²SCAN single point (22 atoms, 36 k-points): 19 s on 4 vCPUs (AMD EPYC).", "Our DFT code, HSE06 single point with band energies (22 atoms, 18 k-points, bands at 5 k-points): 1.8 min on 16 vCPUs (AMD EPYC).", "Our DFT code, r²SCAN single point with band energies (22 atoms, 75 k-points, bands at 4 k-points): 15 s on 16 vCPUs (Intel Xeon).", "Our DFT code, r²SCAN DFPT Γ-point phonons, permittivity and Born charges with their ground state (22 atoms, 36 k-points, further k-points of its own for the field's response): 92 s on 16 vCPUs (AMD EPYC).", "Our DFT code, r²SCAN DFPT Γ-point phonons with their ground state (22 atoms, 120 k-points): 3.4 min on 16 vCPUs (AMD EPYC).", "pydefect, finite-size charge corrections, 23 runs: 2 to 4 s each on 4 vCPUs, summing to 55 s.", "Its runs, timed or not, include those on the perfect crystal, and the semilocal search for the defect's structures."]}}